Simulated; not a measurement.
{"formula": "BiSbTeO6", "space_group": "P-31c", "property": "electric field gradients and quadrupole couplings", "method": {"name": "r²SCAN", "program": "dft", "known_error": "In our tests on 74 crystals, 83 quadrupole couplings of various elements lay typically 10% from the measured ones, and within 25% four times in five, though small ones can be far off."}, "notes": ["The gradients are for atoms at rest. Vzz is the tensor's principal value of largest size. A coupling is the size of eQVzz/h, for the isotope's tabulated quadrupole moment Q (Stone, IAEA, INDC(NDS)-0833, 2021, and for Bi arXiv:2503.19488). The gradients are calculated with harder PAW data than usual, which can change the gradients at elements other than Bi by about a tenth.", "Spin–orbit coupling is left out, which can move the gradients at and beside Bi, Sb and Te. In our tests it moved some heavy elements' by next to nothing, and Bi's in Bi₂Se₃ by over half.", "The remaining notes are on the crystal's structure and ground state.", "The gap in r²SCAN is typically 20 to 30% too narrow, by our tests.", "With spin–orbit coupling a gap in r²SCAN is usually too narrow, so it needn't be nearer the real one than the gap without."], "structure": {"cell": {"a": 5.536, "c": 9.78}, "sites": [["Bi", "2b", 0, 0, 0], ["Sb", "2c", "1/3", "2/3", 0.25], ["Te", "2d", "2/3", "1/3", 0.25], ["O", "12i", 0.0256, 0.3723, 0.1377]], "relaxed_in": "r²SCAN", "starting_structure": "a calculated one from the Alexandria database"}, "values": {"sites": {"Bi": {"Vzz_1e21_V_per_m2": -3.77, "asymmetry": 0.0, "Vzz_axis": "along c", "isotope": "209Bi", "quadrupole_coupling_size_MHz": 38.5, "highest_NQR_line_MHz": 6.41}, "Sb": {"Vzz_1e21_V_per_m2": 5.1, "asymmetry": 0.0, "isotope": "121Sb", "quadrupole_coupling_size_MHz": 67.0, "highest_NQR_line_MHz": 20.1}, "Te": {"Vzz_1e21_V_per_m2": 3.07, "asymmetry": 0.0}, "O": {"Vzz_1e21_V_per_m2": -9.13, "asymmetry": 0.49, "isotope": "17O", "quadrupole_coupling_size_MHz": 5.65, "highest_NQR_line_MHz": 1.63}}}, "ground_state": {"method": "r²SCAN", "program": "dft", "energy_above_hull_meV_per_atom": 169, "magnetic_order": "none"}, "notes_on_the_results": {"notes": ["By Löwdin's projections, Bi's p orbital along the axis of Vzz holds 0.51 electrons, and the two across it 0.48 each on average. These counts move charge from anions to cations, so they compare only between sites with like neighbours, and to about 0.03 electron. In our tests an imbalance of under 0.2 electron followed the gradient poorly."]}, "run_times": {"this_property": ["r²SCAN single point with electric field gradients (18 atoms, 196 k-points, 800 eV cutoff): 38 s on 4 vCPUs (AMD EPYC).", "r²SCAN single point (18 atoms, 196 k-points): 24 s on 4 vCPUs (AMD EPYC).", "Together these used 4.1 vCPU-minutes."]}}